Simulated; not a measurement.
{"formula": "Ti2Nb5", "space_group": "I4/mmm", "property": "orbital make-up of the electronic states", "method": {"name": "r²SCAN, with Löwdin's projections of the states", "program": "our DFT code", "known_error": "In our tests on 61 crystals, our DFT code and VASP agreed within 0.05 eV on a centre and 1 point on a share nine times in ten, but another choice of orbitals often changes a share by 10 to 60% of itself, and typically moves a centre by 0.1 eV, or by 0.3 for an early metal's d and 0.7 for a metal's p."}, "notes": ["Our DFT code projects the states on free atoms' orbitals, made orthogonal by Löwdin's method, and our own script averages over energy, so counts and shares are approximate.", "A shell's centre is the mean energy of the middle 80% of its filled states, over all its element's atoms, and its marks are the means around their 10% and 90% points. Its count includes its share of the bonds, so a formally empty shell has one too.", "Energies are from the Fermi level, and states are counted down to −17 eV. A shell may have gaps between its marks, so its centre is a mean and needn't be a level. Weight in a distant band can pull a mark far out, and the centre too.", "Densities of states are of both spins, and are converged to about 5%, except beside narrow peaks and in dips. Those at the Fermi level are averaged over about 0.1 eV, so beside a steep edge they take in its tail.", "The rest of the states lies in shells that aren't named, such as most elements' outer s, or in no orbital, as between the atoms. Most metals' empty p shells aren't projected on, so their neighbours' counts and shares take in part of that weight.", "The remaining notes are on the crystal's structure and ground state.", "r²SCAN can give a metal moments that are too large, or that the real one lacks, and can choose the wrong order."], "caution": "The crystal's structure or ground state is in some doubt; see the notes after the results.", "values": {"filled_shells": {"Ti 3d": {"electrons_per_atom": 2.8, "centre_eV": -1.11, "lower_mark_eV": -2.6, "upper_mark_eV": -0.2}, "Nb 4d": {"electrons_per_atom": 4.3, "centre_eV": -1.67, "lower_mark_eV": -3.2, "upper_mark_eV": -0.3}}, "states_at_the_fermi_level_per_eV_per_atom": 1.41, "mean_states_per_eV_per_atom_in_ranges_from_the_fermi_level": {"−1.5 to 0 eV": 1.5, "−0.3 to 0 eV": 1.49, "0 to 0.3 eV": 1.31, "0 to 1.5 eV": 0.81}, "shares_at_the_fermi_level_percent": {"Nb 4d": 58, "Ti 3d": 27, "the rest": 15}, "states_at_the_fermi_level_per_eV_per_atom_of_its_element": {"Ti 3d": 1.33, "Nb 4d": 1.14}}, "structure": {"cell": {"a": 3.3, "c": 22.97}, "sites": [["Ti", "4e", 0, 0, 0.287], ["Nb", "2a", 0, 0, 0], ["Nb", "4e", 0, 0, 0.1425], ["Nb", "4e", 0, 0, 0.4275]], "relaxed_in": "r²SCAN", "starting_structure": "a calculated one from the Alexandria database"}, "ground_state": {"method": "r²SCAN", "program": "our DFT code", "energy_above_hull_meV_per_atom": 29, "magnetic_order": "antiferromagnetic"}, "notes_on_the_results": {"notes": ["Within 1.5 eV of the Fermi level the density of states, per eV and atom and averaged over about 0.1 eV, is highest (1.66) at −1.45 eV. It stays above half of that from −1.73 to +0.78 eV, which reaches beyond those 1.5 eV. Within 1.5 eV of the Fermi level it is lowest (0.41) at +1.45 eV.", "The remaining notes are on the crystal's structure and ground state.", "In its magnetic order, a distortion strains the crystal by up to 1.3%, which is averaged out in the structure that is given."]}, "run_times": {"this_property": ["Our DFT code, r²SCAN single point with density of states (14 atoms, 8×8×8 k-mesh, 14×14×14 k-mesh for the density of states, spin-polarised): 2.0 min on 16 vCPUs (AMD EPYC)."]}}